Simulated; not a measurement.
{"step": "SiH2Cl2* → SiHCl2* + H*", "face": "δ-Ni₂Si(100)", "about": "Part of a network of reactions for the thermal atomic layer deposition of Ni2Si on itself. The slab was cut from the crystal at rev-vdW-DF2's lattice (a = 5.016, b = 3.715, c = 7.040 Å), and is 6.9 Å thick, with its lowest 44% of atoms held and Ni outermost. In rev-vdW-DF2 it had the lowest surface energy, by only 1 to 3%, of 57 endings of 9 low-index faces that aren't polar, each in its smallest cell, at chemical potentials midway between those of the film's equilibria with its two neighbouring solids. In rev-vdW-DF2's tests of this slab with Cl, CO and an adatom, a finer k-mesh than the energies' moved an energy of adsorption by up to 0.007 eV (0.5%), a wider cell (where the site was the same) by 0.009 eV (0.7%), and more held layers by 0.07 eV (5.0%), where the percentages are of those energies' mean size. The film is taken to be this form of the crystal, though it may grow in another, or be amorphous.", "method": "Plane-wave PAW DFT in our DFT code. rev-vdW-DF2 made the structures and vibrations, from starts that learned potentials proposed, and r²SCAN+rVV10, optB88-vdW and RPBE are single points on those structures. optB88-vdW is close kin to rev-vdW-DF2, so their agreement shows little, and RPBE has no dispersion, so it binds large fragments too weakly. A star marks what is adsorbed. Each fragment is alone in its cell on a clean face, where a film that grows is crowded and rough. Energies are electronic, with no zero-point energy unless they say so. The slab is Ni48Si24, with its lowest 32 atoms held, in a cell of 1.05 nm² by 22.5 Å, with a dipole correction. Its k-mesh is 2×2 shifted for structures and 3×3 for energies, which are extrapolated from a Gaussian smearing of 0.2 eV. Each energy had a search for lower electronic states. rev-vdW-DF2's also tested for a magnet, and the other methods have spin only where it found one. Wavenumbers are with the slab held still, so by the reduced mass the stretch of a bond to one of its atoms is too low, by up to about half where that atom is much the lighter. Reactants and products are each at their lowest found, and apart, from runs that aren't among those timed here. For a metal complex that any cycle doses, a whole silane, H2, O2, O3 and N2O, that is only among the forms in which it lands from the gas. Free molecules and solids were relaxed in rev-vdW-DF2 too, in cells and meshes of their own, and each method has one cutoff for them and the slab. Atoms count as bonded within 1.22 times the sum of their covalent radii plus 0.1 Å, and hollows of different stacking aren't told apart.", "search": "The learned potential PET-MAD began 18 scans and 40 guesses with the bonds half made, and refined the lowest, which it also tried at 24 other places. Another learned potential climbed from 32 copies of the lowest tops. DFT tried 3 of the lowest paths, and a lower one may exist. Moves between sites and conformers are taken to be faster than the step. One calculator jumped between all these structures, which is the likely cause of any warning on its trajectory's energy.", "known_errors": ["Against 15 barriers of small molecules on Ru, Rh, Ir and NiAl, derived from measurements (three are those of functionals that match molecular beams, one of them RPBE), the mean absolute error was 0.41 eV (46% of the mean size) in rev-vdW-DF2, 0.50 (55%) in r²SCAN+rVV10, 0.35 (39%) in optB88-vdW and 0.16 (18%) in RPBE. On average rev-vdW-DF2 put the 7 from the gas 0.56 eV (77%) too low, the 5 splittings on the surface 0.29 eV (31%) too low and the 3 recombinations 0.28 eV (22%) too high. In rev-vdW-DF2, 29 differences between them of over 0.2 eV (0.87 on average) were 58% off, and 86% had the right sign. So rev-vdW-DF2 missed our pass mark (0.2 eV and 25%, with differences under 50% off and 85% right in sign). RPBE met it. Trends between faces are barely tested. No measured case had a halogen, a precursor or a large ligand, or was on Mo or a silicide.", "A random 162 steps were searched again on PET-MAD alone, about three times as hard and from another seed. In rev-vdW-DF2 its top was over 0.1 eV lower (about 14% of a typical barrier) in 24, and that much higher in 11. Only 10 of the lower ones were converged saddles that lead to the products, and those were at most 0.5 eV lower.", "As a test of the program alone, VASP made r²SCAN+rVV10 single points on the same structures for 1099 steps of smaller fragments without spin. Its barriers differed from our DFT code's by a mean 0.004 eV (0.6% of their mean size), and by at most 0.03."], "outcome": "The top is a saddle that was converged on DFT's forces, with a negative curvature along its mode. DFT relaxations from its two sides gave the structures before and after it. Those could stop at 0.05 eV/Å, so either may be a shelf and no true minimum.", "top_above_the_reactants_eV": {"rev-vdW-DF2": 0.05, "r²SCAN+rVV10": 0.08, "optB88-vdW": 0.08, "RPBE": 0.08, "range": "0.03 eV, of values near zero (0.03 eV without RPBE)"}, "top_above_the_free_molecule_eV": {"rev-vdW-DF2": -1.79, "r²SCAN+rVV10": -2.08, "optB88-vdW": -1.64, "RPBE": -0.94, "range": "1.14 eV, 71% of their mean size (0.44 eV without RPBE)", "signs": "agree"}, "reaction_energy_eV": {"rev-vdW-DF2": -0.21, "r²SCAN+rVV10": -0.29, "optB88-vdW": -0.08, "RPBE": -0.07, "range": "0.22 eV, 135% of their mean size (0.21 eV without RPBE)", "signs": "agree"}, "rates": {"about": "By transition-state theory, at kT/h over the highest in free energy of the top and the two sides, with no tunnelling, diffusion or count of equivalent paths. Where two fragments meet, a constant is per site, and is to be multiplied by both coverages. The adsorbate's atoms vibrate harmonically on a rigid slab, with imaginary modes and those under 50 cm⁻¹ raised to that, which understates the entropy of what is loosely bound.", "°C": [200, 300, 400], "forward": {"rev-vdW-DF2_zero_point_change_to_the_top_eV": -0.05, "rev-vdW-DF2_prefactor_over_the_top_at_300_°C_per_s": "4.7e+12", "log10_rate_constant_per_s": {"rev-vdW-DF2": [12.6, 12.6, 12.7], "r²SCAN+rVV10": [12.3, 12.4, 12.5], "optB88-vdW": [12.3, 12.4, 12.5], "RPBE": [12.3, 12.4, 12.5], "range": [0.3, 0.2, 0.2], "range_without_RPBE": [0.3, 0.2, 0.2]}}, "backward": {"rev-vdW-DF2_zero_point_change_to_the_top_eV": -0.02, "rev-vdW-DF2_prefactor_over_the_top_at_300_°C_per_s": "8.1e+12", "log10_rate_constant_per_s": {"rev-vdW-DF2": [10.3, 10.8, 11.1], "r²SCAN+rVV10": [9.2, 9.9, 10.4], "optB88-vdW": [11.4, 11.7, 11.9], "RPBE": [11.5, 11.8, 12.0], "range": [2.3, 1.9, 1.6], "range_without_RPBE": [2.2, 1.8, 1.5]}}, "from_the_gas": {"about": "Of an ideal gas that is trapped at every collision, and then either leaves or takes this step, on 15 sites a nm².", "collisions_per_site_and_s_at_10_Pa": [8000.0, 7300.0, 6700.0], "log10_chance_per_collision": {"rev-vdW-DF2": [0.0, 0.0, 0.0], "r²SCAN+rVV10": [0.0, 0.0, 0.0], "optB88-vdW": [0.0, 0.0, 0.0], "RPBE": [0.0, 0.0, 0.0], "range": [0.0, 0.0, 0.0], "range_without_RPBE": [0.0, 0.0, 0.0]}}}, "in_rev-vdW-DF2": {"apart": {"SiH2Cl2*": "Si to 2 Ni; H to 1 Ni (×2)", "SiHCl2*": "Si to 3 Ni; H to 1 Ni; Cl to 1 Ni", "H*": "H to 2 Ni"}, "along_the_path": {"before": {"eV_against_the_top_on_the_structures_mesh": -0.04, "parting_Si2–H4_Å": 1.74, "bonded": "Si to 2 Ni; H to 1 Ni (×2); Cl to 1 Ni"}, "top": {"eV_against_the_top_on_the_structures_mesh": 0.0, "parting_Si2–H4_Å": 2.07, "bonded": "Si to 2 Ni; H to 1 Ni (×2); Cl to 1 Ni"}, "after": {"eV_against_the_top_on_the_structures_mesh": -0.11, "parting_Si2–H4_Å": 2.72, "bonded": "Si to 2 Ni and 1 Si; H to 1 Ni; H to 1 Ni and 1 Si; Cl to 1 Ni"}}, "at_the_top": {"bonds_to_the_slab_Å": {"Si2–Ni(s)": [2.2, 2.24], "H3–Ni(s)": [1.57], "H4–Ni(s)": [1.52], "Cl5–Ni(s)": [2.4]}, "own_bonds_Å": {"Cl1–Si2": 2.06, "Si2–H3": 1.72, "Si2–Cl5": 2.19}, "bader_charge_e": -0.11, "bader_charges_e": {"Cl1": -0.72, "Si2": 1.87, "H3": -0.4, "H4": -0.18, "Cl5": -0.67}, "work_function_eV": {"clean": 4.95, "with_it": 5.11}, "d_band_centre_of_the_bonded_atoms_when_clean_eV": -1.43, "largest_move_of_a_slab_atom_Å": 0.51, "wavenumbers_cm-1": "454i 62 77 80 138 172 235 270 389 432 498 553 967 1656 1778", "structure_Å": "Cl1 0.00 0.00 3.49; Si2 -0.87 0.22 1.63; H3 -1.72 -1.28 1.58; H4 0.65 1.50 1.07; Cl5 -2.64 1.43 2.12; Ni(s) 0.34 0.71 -0.19; Ni(s) -1.34 -1.24 0.06; Ni(s) -3.87 1.34 0.06"}}, "doubts": ["Some of these results are doubtful; see the notes after them."], "notes_on_the_results": {"doubts": ["On PET-MAD the molecule broke as it landed in 42 of 112 tries, so it probably also has a faster way to split than this one."]}, "run_times": ["a search for a fragment's poses with the learned potential PET-MAD (77 atoms): 898 s on 16 vCPUs (AMD EPYC).", "a search for a step's saddles with the learned potential PET-MAD (77 atoms): 380 s on 16 vCPUs (AMD EPYC).", "rev-vdW-DF2 search for a saddle and its ends in our DFT code, with the learned potential PET-MAD choosing the steps (77 atoms): 448 s on 16 vCPUs (AMD EPYC).", "rev-vdW-DF2 relaxation of a slab in our DFT code (72 atoms): 23 s on 16 vCPUs (AMD EPYC).", "rev-vdW-DF2 single point on a slab in our DFT code, with a search for lower electronic states, 3 runs (72 to 77 atoms): 21 to 200 s each on 16 vCPUs (AMD EPYC).", "r²SCAN+rVV10 single point on a slab in our DFT code, with a search for lower electronic states, 2 runs (72 to 77 atoms): 89 to 133 s each on 16 vCPUs (AMD EPYC).", "optB88-vdW single point on a slab in our DFT code, with a search for lower electronic states, 2 runs (72 to 77 atoms): 32 to 38 s each on 16 vCPUs (AMD EPYC).", "RPBE single point on a slab in our DFT code, with a search for lower electronic states, 2 runs (72 to 77 atoms): 26 to 28 s each on 16 vCPUs (AMD EPYC).", "searches for saddles and their ends with a learned potential, and not DFT (77 atoms): 32 s on one shared H100.", "rev-vdW-DF2 force constants of an adsorbate by finite differences in our DFT code (77 atoms): 327 s on 16 vCPUs (AMD EPYC)."]}